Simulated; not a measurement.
{"formula": "C12H12N2OS", "space_group": "P2_1", "property": "effective masses", "method": {"name": "r²SCAN+rVV10 without spin–orbit coupling or phonons, as the bare bands' conductivity masses, averaged over each edge's carriers at 300 K", "program": "The DFT code and BoltzTraP2 26.3.1"}, "notes": ["A carrier's mass is the harmonic mean over directions.", "The distance to the next band is the least at one k-point, among the states within 0.1 eV of the edge.", "A density-of-states mass gives the effective density of states at 300 K, and can lie under the conductivity mass where a band isn't parabolic.", "Values are capped at 50 mₑ. A heavier mass is only rough, and the interpolation's noise can make it far too light.", "Coordinates of k are in the reciprocal axes of the conventional cell.", "The remaining notes are on the crystal's structure and ground state.", "In a crystal of molecules, the gap in r²SCAN+rVV10 was typically 35 to 45% narrower than by G₀W₀ in our tests."], "values": {"electron_mass_mₑ": 3.3, "electron_masses_by_direction_mₑ": {"at 13° from [10−1]": 2.2, "at 26° from [101]": 2.7, "along b": 12}, "electron_density_of_states_mass_mₑ": 3.5, "effective_density_of_conduction_states_at_300_K_per_cm3": 1.6e+20, "conduction_bottom_at": "zone-boundary point k = (0, 0, 0.5)", "distance_to_the_next_conduction_band_eV": 0.0, "hole_mass_mₑ": 40, "hole_masses_by_direction_mₑ": {"at 2° from a": 21, "along b": "over 50", "at 2° from the normal to the ab plane": "over 50"}, "hole_density_of_states_mass_mₑ": 23, "effective_density_of_valence_states_at_300_K_per_cm3": 2.8e+21, "valence_top_at": "zone-boundary point k = (0, 0, 0.5)", "distance_to_the_next_valence_band_eV": 0.0}, "structure": {"cell": {"a": 5.162, "b": 9.988, "c": 10.626, "beta": 103.08}, "sites": [["C", "2a", 0.0509, 0, 0.2914], ["C", "2a", 0.0313, 0.4252, 0.4862], ["C", "2a", 0.0665, 0.6024, 0.7879], ["C", "2a", 0.0681, 0.5019, 0.5992], ["C", "2a", 0.1198, 0.2233, 0.796], ["C", "2a", 0.1308, 0.7869, 0.1766], ["C", "2a", 0.1849, 0.453, 0.398], ["C", "2a", 0.2518, 0.9016, 0.2673], ["C", "2a", 0.2413, 0.3516, 0.9773], ["C", "2a", 0.2579, 0.607, 0.6188], ["C", "2a", 0.3758, 0.5558, 0.4209], ["C", "2a", 0.4147, 0.6345, 0.5311], ["H", "2a", 0.0334, 0.6354, 0.8798], ["H", "2a", 0.1141, 0.8453, 0.5317], ["H", "2a", 0.137, 0.8852, 0.9938], ["H", "2a", 0.1321, 0.1162, 0.8166], ["H", "2a", 0.1478, 0.243, 0.6991], ["H", "2a", 0.1597, 0.3947, 0.3099], ["H", "2a", 0.2796, 0.7108, 0.1729], ["H", "2a", 0.3589, 0.8581, 0.3588], ["H", "2a", 0.3642, 0.745, 0.776], ["H", "2a", 0.4011, 0.9502, 0.2246], ["H", "2a", 0.436, 0.2128, 0.4508], ["H", "2a", 0.4977, 0.5723, 0.3516], ["O", "2a", 0.3381, 0.2881, 0.8876], ["N", "2a", 0.0214, 0.8384, 0.0463], ["N", "2a", 0.2521, 0.6662, 0.7346], ["S", "2a", 0.4427, 0.4341, 0.0979]], "relaxed_in": "r²SCAN+rVV10", "starting_structure": "a measured one from the Crystallography Open Database"}, "ground_state": {"method": "r²SCAN+rVV10", "program": "dft", "energy_above_hull_meV_per_atom": 183, "magnetic_order": "none"}, "notes_on_the_results": {"notes": ["Holes, whose edge lies at the zone-boundary point k = (0, 0, 0.5): 21.0 mₑ at 2° from a, 60 along b and 100 at 2° from the normal to the ab plane, with a harmonic mean of 40.4. Their density-of-states mass, with all bands and valleys, is 22.9 mₑ. At the edge's own wavevector, the next band lies 0.01 eV lower. Among the states within 0.1 eV of the edge, that vertical distance falls to zero."], "on_the_method": {"known_error": "We have no test on crystals of molecules or on bands as narrow as its electrons' and holes', whose masses depend strongly on the functional, and whose real carriers often hop as small polarons."}}, "run_times": {"this_property": ["r²SCAN+rVV10 single point with band energies, 5 runs (56 atoms, 20 k-points): from 11 s (bands at 1 k-point) to 2.4 min (bands at 320 k-points) on 16 vCPUs (AMD EPYC), summing to 5.5 min.", "BoltzTraP2, band interpolation and Boltzmann transport (56 atoms, 6 bands, 176 irreducible k-points): 3 s on 4 vCPUs (AMD EPYC).", "Together these used 88 vCPU-minutes."]}}